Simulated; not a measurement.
{"formula": "LaSc4Mg5", "space_group": "P4/mmm", "property": "electric field gradients and quadrupole couplings", "method": {"name": "r²SCAN", "program": "dft", "known_error": "In our tests on 74 crystals, none a known magnet or with a U, 83 quadrupole couplings lay typically 10% from the measured ones, but small ones can be far off, and in four salts with nearly degenerate d orbitals Fe's Mössbauer splittings were mostly 1.6 to 3 times too large."}, "notes": ["The gradients are for atoms at rest. Vzz is the tensor's principal value of largest size. A coupling is the size of eQVzz/h, for the isotope's tabulated quadrupole moment Q (Stone, IAEA, INDC(NDS)-0833, 2021). A site's number counts its element's sites in the structure's order."], "caution": "Some of these results are doubtful; see the notes after them.", "values": {"sites": {"La": {"Vzz_1e21_V_per_m2": -13.3, "asymmetry": 0.02, "isotope": "139La", "quadrupole_coupling_size_MHz": 66.3, "highest_NQR_line_MHz": 14.2}, "Sc1": {"Vzz_1e21_V_per_m2": 0.68, "asymmetry": 0.13, "Vzz_axis": "along c", "isotope": "45Sc", "quadrupole_coupling_size_MHz": 3.64, "highest_NQR_line_MHz": 0.779}, "Sc2": {"Vzz_1e21_V_per_m2": 0.34, "asymmetry": 0.13, "Vzz_axis": "at 55° to its shortest bond (to Mg)", "isotope": "45Sc", "quadrupole_coupling_size_MHz": 1.78, "highest_NQR_line_MHz": 0.381}, "Mg1": {"Vzz_1e21_V_per_m2": -0.02}, "Mg2": {"Vzz_1e21_V_per_m2": -0.37, "asymmetry": 0.03, "isotope": "25Mg", "quadrupole_coupling_size_MHz": 1.78, "highest_NQR_line_MHz": 0.535}, "Mg3": {"Vzz_1e21_V_per_m2": 0.05, "asymmetry": 0.36, "isotope": "25Mg", "quadrupole_coupling_size_MHz": 0.25, "highest_NQR_line_MHz": 0.073}}}, "structure": {"cell": {"a": 3.6, "c": 19.179}, "sites": [["La", "1a", 0, 0, 0], ["Sc", "2g", 0, 0, 0.219], ["Sc", "2g", 0, 0, 0.406], ["Mg", "1d", 0.5, 0.5, 0.5], ["Mg", "2h", 0.5, 0.5, 0.1237], ["Mg", "2h", 0.5, 0.5, 0.3118]], "relaxed_in": "r²SCAN", "starting_structure": "a calculated one from the Alexandria database"}, "ground_state": {"method": "r²SCAN", "program": "dft", "energy_above_hull_meV_per_atom": 30, "magnetic_order": "ferrimagnetic", "kind_of_order_is_decided_in_this_method": false}, "notes_on_the_results": {"notes": ["At La, Mg1, Mg2 and Mg3, a coarser mesh of k-points may change the gradient by up to a quarter, or by 0.04 × 10²¹ V/m² where it is small.", "At Mg1 the asymmetry comes out as 0.01, and 25Mg's coupling and highest NQR line as 0.116 and 0.035 MHz. Only Vzz is given as a value, and it shows only that the gradient is near zero, since in a metal so small a one may be mostly the k-mesh's noise.", "The gradients are those of the magnetic state, whose order, uneven filling of the orbitals or slight distortion can give a site a gradient or an asymmetry that the structure's symmetry forbids. Where it makes a site's atoms differ, the largest is given. Vzz runs from +0.64 to +0.68 at Sc1 and from −0.32 to +0.34 at Sc2. An NQR line leaves out the hyperfine field of that order, which would split it.", "The remaining notes are on the crystal's structure and ground state.", "DFT often gives a metal weak moments that the real one lacks, so this one's may not be real."]}, "run_times": {"this_property": ["r²SCAN single point with electric field gradients, 2 runs (20 atoms, spin-polarised): 67 s (180 k-points) and 2.9 min (432 k-points) on 16 vCPUs (AMD EPYC)."]}}